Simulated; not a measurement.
{"formula": "SrCuIn", "space_group": "P2_1/m", "property": "relaxed structure and formation energy", "method": {"name": "r²SCAN", "program": "dft", "known_error": "On alloys and other crystals with few anions or none in our tests, it missed measured formation enthalpies by 0.05 eV per atom and volumes by 1.5% on average. Its competing phases and elements may have used any of our builds. Put on one zero, their energies agreed within 0.13 meV per atom in nine of ten, but about one magnetic run in fifty ended in another state."}, "notes": ["A learned potential took the relaxation's first steps, and DFT finished it. No distortion of lower symmetry was looked for, except any that an order of spins or orbitals brings, so the crystal may be unstable against one.", "The hull is built from a list of measured and predicted phases of these elements, in the same method. Most of those were relaxed by a learned potential and then loosely by DFT, which in a few left the potential's cell as it was.", "In our tests the cohesive energies of 22 transition metals missed by 0.4 eV per atom on average, and a compound carries its elements' errors in proportion.", "The states at the Fermi level are averaged over about 0.1 eV.", "The formation energy is relative to fcc Sr (ferromagnetic in r²SCAN, unlike the real metal; the moments lower that metal by about 8 meV per Sr atom), fcc Cu and tetragonal In."], "values": {"formation_energy_eV_per_atom": -0.314, "energy_above_hull_meV_per_atom": 63, "cohesive_energy_eV_per_atom": 3.01, "band_gap_eV": 0.0, "states_at_fermi_level_per_eV_per_atom": 0.54, "unenhanced_sommerfeld_coefficient_mJ_per_K2_per_mol_of_atoms": 1.27, "density_g_per_cm3": 5.5, "volume_Å3_per_atom": 26.75, "magnetic_order": "none", "dimensions_of_bonding": 3, "is_polar": false, "nearest_neighbours_Å": {"Cu–Cu": 2.62, "Cu–In": 2.67, "Sr–Cu": 2.97}, "neighbours": {"Sr": "3 Cu (1 at 2.97 and 2 at 3.12 Å) and 6 In at 3.48 to 3.79 Å", "Cu": "2 Cu at 2.62 Å, 4 In (1 at 2.67, 1 at 2.68 and 2 at 2.78 Å) and 3 Sr (1 at 2.97 and 2 at 3.12 Å)", "In": "4 Cu (1 at 2.67, 1 at 2.68 and 2 at 2.78 Å), 2 In at 3.38 Å and 6 Sr at 3.48 to 3.79 Å"}, "lowest_mixture_of_other_formulas": [{"formula": "SrIn", "space_group": "Fdd2", "share_of_atoms": 0.564, "formation_energy_eV_per_atom": -0.564, "structure_is_from": "the Materials Project"}, {"formula": "SrCu13", "space_group": "Fm-3c", "share_of_atoms": 0.359, "formation_energy_eV_per_atom": -0.031, "structure_is_by_analogy": true}, {"formula": "SrIn2", "space_group": "P6_3/mmc", "share_of_atoms": 0.077, "formation_energy_eV_per_atom": -0.621, "structure_is_from": "the Materials Project"}], "energy_above_that_mixture_meV_per_atom": 63}, "structure": {"cell": {"a": 5.027, "b": 4.405, "c": 7.313, "beta": 97.71}, "sites": [["Sr", "2e", 0.231, 0.25, 0.3272], ["Cu", "2e", 0.859, 0.25, 0.9764], ["In", "2e", 0.3341, 0.25, 0.8502]], "relaxed_in": "r²SCAN", "before_relaxation": {"source": "a calculated one from the Alexandria database", "space_group": "P2_1/m", "cell": {"a": 5.079, "b": 4.444, "c": 7.333, "beta": 97.51}, "sites": [["Sr", "2e", 0.2306, 0.25, 0.3296], ["Cu", "2e", 0.8584, 0.25, 0.9765], ["In", "2e", 0.3337, 0.25, 0.847]]}}, "notes_on_the_results": {"notes": ["Another structure of this formula, one built by analogy with a form of SrAuIn, in space group Pnma, lies 4 meV per atom above the crystal, which counts as a tie, and its volume is about 8% smaller.", "No lower state came from starting with parallel spins. The first, coarse run had moments, which died in the relaxation."]}, "run_times": {"relaxation_and_ground_state": ["The learned potential PET-MAD, first guess at the structure, which DFT may not use (6 atoms): 24 s on 4 vCPUs (Intel Xeon).", "r²SCAN single point, 5 runs (6 atoms): from 13 s (60 k-points, spin-polarised) to 40 s (540 k-points) on 4 vCPUs (Intel Xeon), summing to 2.1 min.", "r²SCAN relaxation, 3 runs (6 atoms): from 13 s (240 k-points, spin-polarised, 6 steps) to 18 s (540 k-points, 5 steps) on 16 vCPUs, summing to 49 s.", "r²SCAN single point with band energies (6 atoms, 280 k-points, bands at 391 k-points): 12 s on 16 vCPUs (Intel Xeon).", "Together these used 26 vCPU-minutes."]}}